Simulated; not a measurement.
{"formula": "VO(HPO4)·4H2O", "space_group": "P-1", "property": "relaxed structure and formation energy", "method": {"name": "r²SCAN+U+rVV10 (U = 1 eV on V)", "program": "dft", "known_error": "On molecular and organic crystals with hydrogen in our tests, none with a Hubbard U, it put 14 formation energies 0.1 eV per atom below their measured enthalpies, and made volumes 5% too small, on average. Its competing phases and elements may have used any of our builds. Put on one zero, their energies agreed within 0.13 meV per atom in nine of ten, but about one magnetic run in fifty ended in another state."}, "notes": ["The hull is built from a list of measured and predicted phases of these elements, in the same method. Most of those were relaxed by a learned potential and then loosely by DFT, which in a few left the potential's cell as it was.", "The energies of the metals with a U, and of O₂, F₂ and Cl₂, each have a shift that is fitted to measured formation enthalpies.", "The formation energy leaves out zero-point energy, which matters with so much hydrogen.", "A label such as V1 counts that element's sites, in the structure's order.", "The formation energy is relative to V's fitted energy, H₂ molecules, black P (measured enthalpies usually start from red P or else from white P, which lies higher) and O₂'s fitted energy.", "Our list of phases has no other structure of this formula, so none was compared.", "In our tests on six oxides and oxyhalides of Ti or V with one d electron, the gap in r²SCAN with a U was 0.1 to 0.7 eV too narrow in three, but about 0.8 too wide in the three whose measured gaps are only 0.1 to 0.2 eV.", "r²SCAN+U+rVV10 can choose the wrong magnetic order, or give one to a crystal that really has none.", "A U can give moments to a compound with one d electron that really has none, as it does the metal SrVO₃, and VO₂, whose ions really pair."], "caution": "Some of these results are doubtful; see the notes after them.", "structure": {"cell": {"a": 6.358, "b": 8.758, "c": 13.073, "alpha": 79.9, "beta": 76.72, "gamma": 71.4}, "sites": [["V", "2i", 0.146, 0.4947, 0.1979], ["V", "2i", 0.2458, 0.8788, 0.6915], ["H", "2i", 0, 0.2472, 0.4393], ["H", "2i", 0.0588, 0.1818, 0.6153], ["H", "2i", 0.0759, 0.1765, 0.7365], ["H", "2i", 0.0785, 0.2384, 0.8981], ["H", "2i", 0.1825, 0.2214, 0.0573], ["H", "2i", 0.1562, 0.6094, 0.4952], ["H", "2i", 0.177, 0.5239, 0.9586], ["H", "2i", 0.1594, 0.7794, 0.1029], ["H", "2i", 0.2215, 0.8629, 0.4854], ["H", "2i", 0.2012, 0.3587, 0.5115], ["H", "2i", 0.2499, 0.0605, 1.0047], ["H", "2i", 0.3131, 0.8401, 0.9377], ["H", "2i", 0.3611, 0.989, 0.461], ["H", "2i", 0.4011, 0.4352, -0.0071], ["H", "2i", 0.3935, 0.3627, 0.6257], ["H", "2i", 0.4379, 0.8588, 0.2456], ["H", "2i", 0.432, 0.3809, 0.4494], ["H", "2i", 0.4825, 0.8347, 0.0123], ["P", "2i", 0.2829, 0.1166, 0.2672], ["P", "2i", 0.3753, 0.4993, 0.7558], ["O", "2i", 0.0343, 0.7389, 0.1493], ["O", "2i", 0.0529, 0.7207, 0.4889], ["O", "2i", 0.0515, 0.1197, 0.335], ["O", "2i", 0.0786, 0.4969, 0.3227], ["O", "2i", 0.149, 0.1262, 0.6705], ["O", "2i", 0.1469, 0.5127, 0.8304], ["O", "2i", 0.2032, 0.865, 0.8179], ["O", "2i", 0.2349, 0.178, 0.9892], ["O", "2i", 0.2504, 0.5003, 0.0203], ["O", "2i", 0.2738, 0.2587, 0.181], ["O", "2i", 0.3047, 0.9131, 0.5166], ["O", "2i", 0.3161, 0.4101, 0.5127], ["O", "2i", 0.3223, 0.8561, 0.0087], ["O", "2i", 0.3651, 0.6432, 0.6696], ["O", "2i", 0.3794, 0.9631, 0.2042], ["O", "2i", 0.4358, 0.1087, 0.3441], ["O", "2i", 0.4475, 0.343, 0.6952], ["O", "2i", 0.4504, 0.5274, 0.1756]], "relaxed_in": "r²SCAN+U+rVV10 (U = 1 eV on V)", "before_relaxation": {"source": "a calculated one from the Materials Project", "space_group": "P-1", "cell": {"a": 6.446, "b": 9.048, "c": 13.498, "alpha": 79.76, "beta": 76.87, "gamma": 71.42}, "sites": [["V", "2i", 0.1515, 0.4822, 0.1984], ["V", "2i", 0.233, 0.8866, 0.6935], ["H", "2i", 0.007, 0.2556, 0.4428], ["H", "2i", 0.0529, 0.1849, 0.6152], ["H", "2i", 0.0609, 0.1829, 0.7347], ["H", "2i", 0.0607, 0.2385, 0.8919], ["H", "2i", 0.1313, 0.2021, 0.0515], ["H", "2i", 0.1564, 0.6116, 0.4902], ["H", "2i", 0.1784, 0.5116, 0.9637], ["H", "2i", 0.1816, 0.7638, 0.1116], ["H", "2i", 0.2147, 0.8663, 0.4911], ["H", "2i", 0.2193, 0.3571, 0.5213], ["H", "2i", 0.2367, 0.0494, 0.9967], ["H", "2i", 0.3376, 0.8224, 0.9415], ["H", "2i", 0.3576, 0.987, 0.4655], ["H", "2i", 0.3914, 0.4142, 0.0065], ["H", "2i", 0.4018, 0.3767, 0.6318], ["H", "2i", 0.4351, 0.8581, 0.2464], ["H", "2i", 0.4501, 0.3733, 0.4596], ["H", "2i", 0.4994, 0.8369, 0.0115], ["P", "2i", 0.291, 0.1108, 0.2692], ["P", "2i", 0.3688, 0.5143, 0.759], ["O", "2i", 0.0532, 0.7285, 0.1548], ["O", "2i", 0.0548, 0.7208, 0.486], ["O", "2i", 0.0621, 0.1139, 0.3365], ["O", "2i", 0.0807, 0.4876, 0.3222], ["O", "2i", 0.1372, 0.1306, 0.6717], ["O", "2i", 0.145, 0.5179, 0.8327], ["O", "2i", 0.1841, 0.8733, 0.8196], ["O", "2i", 0.2123, 0.1653, 0.9856], ["O", "2i", 0.2449, 0.4871, 0.0262], ["O", "2i", 0.2801, 0.2497, 0.1851], ["O", "2i", 0.3022, 0.9136, 0.5203], ["O", "2i", 0.3317, 0.4112, 0.5179], ["O", "2i", 0.3435, 0.8427, 0.0101], ["O", "2i", 0.3513, 0.655, 0.6748], ["O", "2i", 0.3838, 0.9614, 0.2065], ["O", "2i", 0.4482, 0.0985, 0.343], ["O", "2i", 0.4519, 0.3606, 0.7002], ["O", "2i", 0.4599, 0.5055, 0.174]]}}, "values": {"formation_energy_eV_per_atom": -1.545, "energy_above_hull_meV_per_atom": 3, "band_gap_eV": 2.34, "gap_is_direct": false, "least_direct_gap_eV": 2.35, "density_g_per_cm3": 2.34, "volume_Å3_per_atom": 8.34, "magnetic_order": "ferromagnetic", "kind_of_order_is_decided_in_this_method": false, "net_moment_μB_per_formula_unit": 1.0, "dimensions_of_bonding": 1, "is_polar": false, "nearest_neighbours_Å": {"H–O": 0.97, "P–O": 1.52, "V–O": 1.59}, "neighbours": {"V1 and V2": "6 O (1 at 1.59 to 1.60 and 5 at 1.99 to 2.26 Å) [VO₆ octahedron, uneven bonds, angles 78 to 103°]", "H1, H5, H7, H9, H10, H12, H13, H16, H17 and H18": "1 O at 0.97 to 0.99 Å, facing 1 O at 1.75 to 1.95 Å (O–H···O 145 to 174°)", "H2, H3, H4, H6, H8, H11 and H15": "1 O at 0.99 to 1.01 Å, facing 1 O at 1.61 to 1.72 Å (O–H···O 167 to 177°)", "H14": "1 O at 0.97 Å, facing 1 O at 2.20 Å (O–H···O 120°)", "P1 and P2": "4 O at 1.52 to 1.59 Å", "O1, O5, O9 and O11": "2 H at 0.97 to 1.00 Å (102 to 109° apart) and 1 V at 2.04 to 2.26 Å", "O2, O8, O12 and O13": "2 H at 0.97 to 0.99 Å (105 to 109° apart)", "O3, O6, O10, O14, O16 and O18": "1 P at 1.52 to 1.53 Å and 1 V at 1.99 to 2.01 Å (P–O–V 126 to 136°)", "O4 and O7": "1 V at 1.59 to 1.60 Å", "O15 and O17": "1 H at 0.98 to 1.01 Å and 1 P at 1.58 to 1.59 Å"}, "lowest_mixture_of_other_formulas": [{"formula": "VO(HPO4)·2H2O", "space_group": "P2_1/c", "share_of_atoms": 0.7, "formation_energy_eV_per_atom": -1.747, "structure_is_from": "the Materials Project"}, {"formula": "H2O", "space_group": "R-3", "share_of_atoms": 0.3, "formation_energy_eV_per_atom": -1.085, "structure_is_from": "the Materials Project"}], "energy_above_that_mixture_meV_per_atom": 3}, "notes_on_the_results": {"notes": ["DFT reaches this structure both by itself and after a learned potential has taken the relaxation's first steps. No distortion of lower symmetry was looked for, except any that an order of spins or orbitals brings, so the crystal may be unstable against one.", "The lowest orders that were compared lie within 1 meV per magnetic atom of each other, so in this method the crystal would order only below about 10 K, if at all, unless other pairs of spins couple more strongly.", "Through its 6 O, each V shares corners with 3 P. Through its 4 O, each P shares corners with 3 V.", "The strongest bonds, judged by their lengths, form chains and separate H₂O groups, and the shortest contact between those is H–O at 1.61 Å. Between atoms other than H it is O–O at 2.60 Å.", "The magnetic order is undecided, since the lowest states are too close to rank with confidence.", "Occupations of the d shells' natural orbitals, out of 1 for each spin, with U = 1 eV on V: V1, majority 0.99, 0.38, 0.29 × 2, 0.22 and minority 0.32, 0.22 × 2, 0.21, 0.07; V2, majority 0.99, 0.37, 0.29, 0.28, 0.22 and minority 0.32, 0.22, 0.21 × 2, 0.08.", "The electrons with a U may settle in several states, and this is the lowest that a search found in this cell.", "The band gap is indirect, from Γ to the zone-boundary point k = (0, 0.5, 0). Both edges of the gap belong to the majority spin. The least direct gap within one spin lies at the zone-boundary point k = (0, 0.5, 0.5). Here k is in the reciprocal axes of the conventional cell."]}, "run_times": {"relaxation_and_ground_state": ["The learned potential PET-OMat, first guess at the structure, which DFT may not use (80 atoms): 29 s on 4 vCPUs (AMD EPYC).", "r²SCAN+U+rVV10 single point, 46 runs: from 10 s (80 atoms, 18 k-points, light settings) to 89 s (160 atoms, 9 k-points, spin-polarised, light settings) on 16 vCPUs, summing to 29 min.", "r²SCAN+U+rVV10 search for the lowest filling of the orbitals, 3 runs (80 atoms, 6 k-points, spin-polarised, light settings): 18 to 65 s each on 16 vCPUs, summing to 2.0 min.", "r²SCAN+U+rVV10 relaxation, 6 runs (80 atoms, spin-polarised): from 50 s (72 k-points, 2 steps) to 1.9 min (18 k-points, 10 steps) on 16 vCPUs, summing to 9.0 min.", "r²SCAN+U+rVV10 single point with band energies, 2 runs (80 atoms, 72 k-points, spin-polarised): 92 s (bands at 94 k-points) and 1.8 min (bands at 90 k-points) on 16 vCPUs (AMD EPYC).", "Together these used 12 vCPU-hours."]}}